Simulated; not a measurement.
{"formula": "CsNa2SbBr6", "space_group": "R3", "property": "orbital make-up of the electronic states", "method": {"name": "r²SCAN+rVV10, with Löwdin's projections of the states", "program": "our DFT code", "known_error": "In our tests on 61 crystals, our DFT code and VASP agreed within 0.05 eV on a centre and 1 point on a share nine times in ten, but another choice of orbitals often changes a share by 10 to 60% of itself, and typically moves a centre by 0.1 eV, or by 0.3 for an early metal's d and 0.7 for a metal's p."}, "notes": ["Our DFT code projects the states on free atoms' orbitals, made orthogonal by Löwdin's method, and our own script averages over energy, so counts and shares are approximate.", "A shell's centre is the mean energy of the middle 80% of its filled states, over all its element's atoms, and its marks are the means around their 10% and 90% points. Its count includes its share of the bonds, so a formally empty shell has one too.", "Energies are from the valence-band top, and states are counted down to −17 eV. A shell may have gaps between its marks, so its centre is a mean and needn't be a level. Weight in a distant band can pull a mark far out, and the centre too.", "The shares of the highest filled and the lowest empty state are means over any states that are degenerate with them. Those within 0.3 eV can differ, since a flatter band nearby can outweigh that state.", "The rest of the states lies in shells that aren't named, such as most elements' outer s, or in no orbital, as between the atoms. Most metals' empty p shells aren't projected on, so their neighbours' counts and shares take in part of that weight.", "The empty d shell of Cs isn't projected on, so the other atoms' shares take in part of that weight.", "These states are calculated without spin–orbit coupling, which would split Br 4p, Cs 5p and Sb 5p.", "The remaining notes are on the crystal's structure and ground state.", "The gap of a halide in r²SCAN+rVV10 is typically 25 to 35% too narrow, by our tests.", "With spin–orbit coupling a gap in r²SCAN+rVV10 is usually too narrow, so it needn't be nearer the real one than the gap without."], "values": {"filled_shells": {"Cs 5p": {"electrons_per_atom": 6.0, "centre_eV": -6.99, "lower_mark_eV": -7.0, "upper_mark_eV": -6.9}, "Sb 5s": {"electrons_per_atom": 2.0, "centre_eV": -7.37, "lower_mark_eV": -10.7, "upper_mark_eV": -0.1}, "Sb 5p": {"electrons_per_atom": 2.1, "centre_eV": null, "lower_mark_eV": null, "upper_mark_eV": -2.8}, "Br 4p": {"electrons_per_atom": 5.5, "centre_eV": -1.56, "lower_mark_eV": -3.2, "upper_mark_eV": -0.6}}, "shares_within_0.3_eV_of_the_valence_band_top_percent": {"Br 4p": 81, "Sb 5s": 17, "the rest": 1}, "shares_within_0.3_eV_of_the_conduction_band_bottom_percent": {"Sb 5p": 59, "Br 4p": 29, "the rest": 11}, "shares_of_the_highest_filled_state_percent": {"Br 4p": 82, "Sb 5s": 16, "the rest": 1}, "shares_of_the_lowest_empty_state_percent": {"Sb 5p": 58, "Br 4p": 28, "the rest": 15}}, "structure": {"cell": {"a": 7.545, "c": 20.467}, "sites": [["Cs", "3a", 0, 0, 0], ["Na", "3a", 0, 0, 0.2107], ["Na", "3a", 0, 0, 0.7391], ["Sb", "3a", 0, 0, 0.5473], ["Br", "9b", 0.0025, 0.3305, 0.4735], ["Br", "9b", 0.1254, 0.7797, 0.3005]], "relaxed_in": "r²SCAN+rVV10", "starting_structure": "a calculated one from the Alexandria database"}, "ground_state": {"method": "r²SCAN+rVV10", "program": "our DFT code", "energy_above_hull_meV_per_atom": 59, "magnetic_order": "none"}, "notes_on_the_results": {"notes": ["Part of Sb 5p lies far down, among the s bands, which pull its lower mark down to −11.6 eV, and can pull its centre too, which comes out at −3.95 eV, so neither is given as a value.", "The highest energy at which Cs 5p holds most of the states is −6.91 eV, and the next band begins 3.20 eV above that."]}, "run_times": {"this_property": ["Our DFT code, r²SCAN+rVV10 single point with density of states (10 atoms, 4×4×4 k-mesh, 9×9×9 k-mesh for the density of states): 30 s on 16 vCPUs (Intel Xeon)."]}}